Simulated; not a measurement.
{"formula": "KY(NH2)4", "space_group": "C2/c", "property": "electronic permittivity and Born charges", "method": {"name": "HSE06 perturbation theory, with the ions held, on the structure from r²SCAN", "program": "dft", "known_error": "In our tests of HSE06 on 19 crystals without moments, the electronic permittivity was typically 2% from the measured one, and at worst 35% too low, but no tested crystal was molecular or hydrogen-bonded."}, "notes": ["The indices and the reflectance, at normal incidence, hold well below the gap and above the vibrations, and the polarisability is by Clausius and Mossotti's relation. A single permittivity is a mean over directions, and the single index and the reflectance follow from the mean electronic permittivity. The principal indices are listed lowest first, and the birefringence is their spread.", "Tensors have x along a and y in the plane of a and b, and a Born tensor is that of the atom at its site's listed position, with a row for each direction of the field. An element's sites are numbered in the structure's order.", "The remaining notes are on the crystal's structure and ground state.", "The gap in r²SCAN is typically 20 to 30% too narrow, by our tests."], "caution": "Some of these results are doubtful; see the notes after them.", "structure": {"cell": {"a": 7.233, "b": 16.556, "c": 5.931, "beta": 120.32}, "sites": [["K", "4e", 0, 0.1945, 0.25], ["Y", "4e", 0, 0.434, 0.25], ["N", "8f", 0.2137, 0.4544, 0.7115], ["N", "8f", 0.2115, 0.3349, 0.2036], ["H", "8f", 0.1355, 0.0224, 0.2051], ["H", "8f", 0.1406, 0.1483, 0.7607], ["H", "8f", 0.1488, 0.3059, 0.0282], ["H", "8f", 0.216, 0.416, 0.8477]], "relaxed_in": "r²SCAN", "starting_structure": "a calculated one from the Materials Project"}, "values": {"electronic_permittivity": 2.65, "refractive_index": 1.63, "principal_refractive_indices": [1.592, 1.643, 1.645], "birefringence": 0.053, "reflectance_below_the_gap": 0.057, "electronic_polarisability_Å3_per_formula_unit": 13.0, "electronic_permittivity_tensor": [[2.62, 0, -0.09], [0, 2.7, 0], [-0.09, 0, 2.62]], "born_charges_e": [{"site": "K", "mean": 1.13, "tensor": [[1.05, 0, 0.1], [0, 1.24, 0], [0.09, 0, 1.1]]}, {"site": "Y", "mean": 3.23, "tensor": [[3.17, 0, -0.29], [0, 3.18, 0], [-0.37, 0, 3.35]]}, {"site": "N1", "mean": -1.41, "tensor": [[-1.24, 0.5, 0.24], [0.39, -1.39, -0.13], [0.25, -0.23, -1.58]]}, {"site": "N2", "mean": -1.35, "tensor": [[-1.22, 0.47, 0.01], [0.32, -1.74, 0.25], [0.09, 0.21, -1.1]]}, {"site": "H1", "mean": 0.13, "tensor": [[0.08, -0.14, -0.16], [-0.13, 0.2, -0.03], [-0.12, 0.01, 0.11]]}, {"site": "H2", "mean": 0.11, "tensor": [[-0.13, -0.13, 0.03], [-0.1, 0.21, -0.09], [0, -0.09, 0.23]]}, {"site": "H3", "mean": 0.14, "tensor": [[0.15, 0.01, 0.05], [0.05, 0.3, -0.18], [0.06, -0.15, -0.04]]}, {"site": "H4", "mean": 0.2, "tensor": [[0.25, -0.03, -0.07], [0, 0.21, 0.05], [-0.12, 0.02, 0.14]]}]}, "ground_state": {"method": "r²SCAN", "program": "dft", "energy_above_hull_meV_per_atom": 0, "magnetic_order": "none"}, "notes_on_the_results": {"notes": ["The structure's stability wasn't tested in HSE06. In r²SCAN a vibration at Γ is imaginary, at 97i cm⁻¹."]}, "run_times": {"this_property": ["HSE06 single point (28 atoms, 12 k-points): 17 s on 16 vCPUs (Intel Xeon).", "HSE06 DFPT permittivity and Born charges with their ground state (28 atoms, 12 k-points, further k-points of its own for the field's response): 32 s on 16 vCPUs (AMD EPYC).", "Together these used 13 vCPU-minutes."]}}